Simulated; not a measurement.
{"formula": "CrSiF6·4H2O", "space_group": "P2_1/c", "property": "Bader charges", "method": {"name": "r²SCAN+U+rVV10 (U = 1 eV on Cr), with Bader's analysis of the density", "program": "our DFT code", "known_error": "In our tests on over 100 crystals, our DFT code's and VASP's mean charges of an element differed by 0.01 e in the median, and by about 0.3 e at most, in perchlorates, where our DFT code's match a calculation with all the electrons."}, "notes": ["A Bader charge is not an oxidation state: in a salt it's usually smaller, and in an alloy it also counts how the atoms share the space.", "Our own script averages the atoms' charges, and gives any maximum of the density on a bond between two like atoms of a non-metal or metalloid to those atoms.", "The remaining notes are on the crystal's structure and ground state.", "In our tests on five chlorides and bromides, the gap in r²SCAN with a U was up to 1.5 eV too narrow. We have tested no fluoride, whose gap may be several eV too narrow.", "r²SCAN+U+rVV10 can choose the wrong magnetic order, or give one to a crystal that really has none."], "caution": "The crystal's structure or ground state is in some doubt; see the notes after the results.", "values": {"mean_charges_e": {"Cr": 1.58, "H": 0.65, "Si": 3.41, "O": -1.25, "F": -0.86}, "mean_basin_volumes_Å3": {"Cr": 10.8, "H": 1.6, "Si": 2.3, "O": 16.6, "F": 14.0}}, "structure": {"cell": {"a": 5.179, "b": 9.613, "c": 7.346, "beta": 105.05}, "sites": [["Cr", "2a", 0, 0, 0], ["H", "4e", 0.2173, 0.15, 0.778], ["H", "4e", 0.2132, 0.241, 0.9524], ["H", "4e", 0.25, 0.7275, 0.4436], ["H", "4e", 0.2542, 0.6273, 0.2773], ["Si", "2d", 0.5, 0, 0.5], ["O", "4e", 0.1156, 0.168, 0.8706], ["O", "4e", 0.2561, 0.6295, 0.4105], ["F", "4e", 0.2509, 0.6038, 0.0361], ["F", "4e", 0.301, 0.056, 0.2958], ["F", "4e", 0.3916, 0.1343, 0.6138]], "relaxed_in": "r²SCAN+U+rVV10 (U = 1 eV on Cr)", "starting_structure": "a calculated one from the Materials Project"}, "ground_state": {"method": "r²SCAN+U+rVV10", "program": "our DFT code", "energy_above_hull_meV_per_atom": 9, "magnetic_order": "ferromagnetic", "kind_of_order_is_decided_in_this_method": false}, "notes_on_the_results": {"notes": ["The remaining notes are on the crystal's structure and ground state.", "The magnetic order is undecided, since the lowest states are too close to rank with confidence."]}, "run_times": {"this_property": ["Our DFT code, r²SCAN+U+rVV10 single point with Bader charges (40 atoms, 120 k-points, spin-polarised): 67 s on 16 vCPUs (AMD EPYC)."]}}